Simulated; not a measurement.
{"formula": "Hf2Ni9Ge", "space_group": "P4/mmm", "property": "plasma frequency and Fermi velocity", "method": {"name": "r²SCAN", "program": "The DFT code and BoltzTraP2 26.3.1", "known_error": "In our tests on 28 metals, its plasma frequencies missed the measured ones by 13% in the median and were mostly too high, most of all in the magnets Fe and FeSn, at 1.7 and 2.6 times the measured."}, "notes": ["BoltzTraP2 interpolated the bands from 355 irreducible k-points. The sums over the Fermi surface are at 300 K, without spin–orbit coupling. The plasma frequency is Drude's, unscreened. All electrons are taken to have one mean free path λ, which isn't calculated. Correlations that make electrons heavier are left out."], "values": {"plasma_frequency_eV": 2.08, "rms_fermi_velocity_1e5_m_per_s": 3.66, "resistivity_times_mean_free_path_1e-16_ohm_m2": 42.3, "lowest_plasma_frequency_eV": 1.56, "highest_plasma_frequency_eV": 2.3, "resistivity_times_mean_free_path_along_best_axis_1e-16_ohm_m2": 33.7, "resistivity_times_mean_free_path_along_worst_axis_1e-16_ohm_m2": 85.3}, "structure": {"cell": {"a": 3.659, "c": 10.811}, "sites": [["Hf", "2g", 0, 0, 0.3282], ["Ni", "1c", 0.5, 0.5, 0], ["Ni", "2e", 0, 0.5, 0.5], ["Ni", "2h", 0.5, 0.5, 0.3266], ["Ni", "4i", 0, 0.5, 0.1551], ["Ge", "1a", 0, 0, 0]], "relaxed_in": "r²SCAN", "starting_structure": "a calculated one from the Alexandria database"}, "ground_state": {"method": "r²SCAN", "program": "dft", "energy_above_hull_meV_per_atom": 19, "magnetic_order": "none"}, "notes_on_the_results": {"notes": ["The plasma frequency is 2.30 eV in the ab plane and 1.56 along c, with a root mean square of 2.08. On their own k-mesh, these sums have 0.15 states per eV and atom at the Fermi level.", "The resistivity times λ is 33.7 × 10⁻¹⁶ Ω m² in the ab plane and 85.3 along c, with a harmonic mean of 42.3."]}, "run_times": {"this_property": ["r²SCAN single point with band energies (12 atoms, 324 k-points, bands at 60 k-points): 28 s on 4 vCPUs (AMD EPYC).", "r²SCAN single point with band energies, 4 runs (12 atoms, 324 k-points): from 12 s (bands at 140 k-points) to 24 s (bands at 320 k-points) on 16 vCPUs (AMD EPYC), summing to 81 s.", "BoltzTraP2, band interpolation and Boltzmann transport, 3 runs (12 atoms, 8 bands): from 4 s (60 irreducible k-points) to 5 s (355 irreducible k-points) on 4 vCPUs (AMD EPYC), summing to 13 s.", "Together these used 24 vCPU-minutes."]}}